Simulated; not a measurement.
{"formula": "Zn3P2S8", "space_group": "P-4n2", "property": "relaxed structure and ground state", "method": {"name": "r²SCAN", "program": "ABINIT 10.8.3", "in_general": "The crystal is relaxed with density functional theory in ABINIT, a plane-wave PAW code, using r²SCAN, a meta-GGA functional, with spin. DFT starts from a learned potential's guess (PET-MAD or PET-OMat) where that lies near the starting structure, and from the starting structure too where the guess goes far. A few collinear magnetic orders are tried wherever a moment survives, and the relaxation keeps the starting symmetry unless such an order lowers it. All this is at 0 K, for perfectly ordered crystals, without zero-point energy, spin–orbit coupling, a Hubbard U or long-range dispersion forces. ABINIT's PAW files are the JTH set, which was made with PBE."}, "values": {"volume_Å3_per_atom": 21.49, "density_g_per_cm3": 3.06, "formation_energy_eV_per_atom": -0.578, "band_gap_eV": 2.69, "least_direct_gap_eV": 2.69, "magnetic_order": "none"}, "structure": {"cell": {"a": 7.83, "c": 9.115}, "sites": [["Zn", "2a", 0, 0, 0], ["Zn", "4h", 0, 0.5, 0.0152], ["P", "4f", 0.2424, 0.2576, 0.25], ["S", "8i", 0.023, 0.7485, 0.862], ["S", "8i", 0.0316, 0.2369, 0.3751]], "relaxed_in": "r²SCAN", "starting_structure": "a measured one from the Crystallography Open Database", "before_relaxation": {"space_group": "P-4n2", "cell": {"a": 7.823, "c": 9.053}, "sites": [["Zn", "2a", 0, 0, 0], ["Zn", "4h", 0, 0.5, 0.0191], ["P", "4f", 0.2446, 0.2554, 0.25], ["S", "8i", 0.0216, 0.747, 0.8615], ["S", "8i", 0.0325, 0.234, 0.374]]}}, "measured": ["Measured at an unlisted temperature: a = 7.823 Å and c = 9.053 Å (Jörgens et al., Zeitschrift für anorganische und allgemeine Chemie 628, 1765, 2002; COD 1531661). The relaxed volume is 0.9% larger. In the measured cell, the relaxed fractional coordinates put every atom within 0.04 Å of its measured place."], "notes_on_the_results": {"notes": ["Relaxed Zn₃P₂S₈: space group P-4n2, 26 atoms in the primitive cell, 21.49 Å³ per atom, 3.06 g/cm³", "Neighbours: Zn1 has 4 S at 2.34 Å [ZnS₄ tetrahedron, angles 107 to 115°]. Zn2 has 4 S (2 at 2.30 and 2 at 2.40 Å) [ZnS₄ tetrahedron, angles 103 to 129°]. P has 4 S (2 at 2.01 and 2 at 2.10 Å). S1 has 1 P at 2.10 Å and 2 Zn at 2.34 and 2.40 Å. S2 has 1 P at 2.01 Å and 1 Zn at 2.30 Å (P–S–Zn 105°). The shortest Zn–Zn distance is 3.92 Å.", "Formation energy: −0.578 eV per atom, from hcp Zn (space group P6_3/mmc), black P (space group Cmce; measured enthalpies usually start from red P or else from white P, which lies higher) and orthorhombic S₈ (space group Fddd).", "Magnetism: no moments survive from a start with parallel spins.", "Band gap (r²SCAN): 2.69 eV, direct, at Γ."]}, "run_times": {"this_calculation": ["The learned potential PET-MAD, first guess at the structure, which DFT may not use (26 atoms): 10 s on 4 vCPUs (AMD EPYC).", "ABINIT, r²SCAN single point, 2 runs (26 atoms): 6.4 min (8 k-points, spin-polarised, light settings) and 6.7 min (36 k-points) on 16 vCPUs (Intel Xeon).", "The learned potential PET-OMat, finite-difference Hessian to precondition DFT's relaxation (26 atoms): 11 s on 4 vCPUs (AMD EPYC).", "ABINIT, r²SCAN relaxation (26 atoms, 8 k-points, 3 steps): 11 min on 16 vCPUs (Intel Xeon).", "ABINIT, r²SCAN single point with band energies (26 atoms, 3×3×3 k-mesh, bands at 32 k-points): 11 min on 16 vCPUs (Intel Xeon).", "Together these used 9.2 vCPU-hours."]}}